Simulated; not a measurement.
{"formula": "CuAlTe2", "space_group": "I-42d", "property": "Seebeck coefficient against doping and temperature", "of": {"carriers": "electrons"}, "method": {"name": "Boltzmann equation at a constant relaxation time, on r²SCAN's bands with spin–orbit coupling and without rVV10", "program": "The DFT code and BoltzTraP2 26.3.1", "known_error": "In our only tests with gaps over 1 eV in r²SCAN, on three oxides and TiCoSb, whose gaps reach 2.2 eV, it fell short of all 14 measured coefficients, typically by a third."}, "notes": ["BoltzTraP2 interpolated the bands from 315 k-points that symmetry leaves distinct, and misses further points near the edges by about 2 meV.", "Each mass is that of one parabolic band with as many electrons and the same conductivity or Seebeck coefficient.", "The values without an axis are for grains of all orientations side by side.", "While one sign of carrier conducts, the coefficient depends on how the relaxation time changes with energy, and not on its length. The second set of values has scattering in proportion to the density of states, which in doped crystals missed measurements by more, nearly always falling short, and sometimes had the wrong sign.", "Doping only moves the Fermi level in the static crystal's bands, which is crude at 10²¹ per cm³. Phonon drag and polarons are left out, and whether the crystal can be so doped or so heated isn't calculated.", "The remaining notes are on the crystal's structure and ground state.", "r²SCAN+rVV10 puts Cu's and Ag's filled d levels too high, so such a compound's gap is typically 0.6 to 1.1 eV too narrow, and can close.", "With spin–orbit coupling a gap in r²SCAN+rVV10 is usually too narrow, so it needn't be nearer the real one than the gap without."], "caution": "Some of these results are doubtful; see the notes after them.", "values": {"net_doping_per_cm3": [1e+18, 1e+19, 1e+20, 1e+21], "seebeck_coefficient_microvolt_per_K": {"300 K": [-542, -348, -182, -67], "600 K": [-670, -472, -282, -120], "900 K": [-731, -533, -337, -157]}, "seebeck_coefficient_with_scattering_by_density_of_states_microvolt_per_K": {"300 K": [-421, -233, -98, -37], "600 K": [-566, -370, -192, -69], "900 K": [-642, -445, -255, -98]}, "seebeck_coefficient_by_axis_microvolt_per_K": {"a": {"300 K": [-549, -356, -190, -68], "600 K": [-676, -479, -288, -122], "900 K": [-736, -538, -342, -160]}, "c": {"300 K": [-530, -337, -170, -63], "600 K": [-656, -459, -269, -114], "900 K": [-719, -521, -326, -149]}}, "conductivity_over_relaxation_time_1e18_per_ohm_m_s": {"300 K": [0.068, 0.67, 6.3, 58], "600 K": [0.061, 0.61, 6.0, 56], "900 K": [0.056, 0.56, 5.6, 52]}, "conductivity_over_relaxation_time_by_axis_1e18_per_ohm_m_s": {"a": {"300 K": [0.063, 0.62, 6.0, 60], "600 K": [0.06, 0.6, 5.9, 58], "900 K": [0.057, 0.57, 5.7, 54]}, "c": {"300 K": [0.078, 0.77, 6.9, 54], "600 K": [0.063, 0.63, 6.0, 52], "900 K": [0.055, 0.55, 5.4, 48]}}, "undoped_seebeck_coefficient_microvolt_per_K": {"900 K": -213}, "undoped_seebeck_coefficient_with_scattering_by_density_of_states_microvolt_per_K": {"900 K": 333}, "undoped_seebeck_coefficient_by_axis_microvolt_per_K": {"a": {"900 K": -233}, "c": {"900 K": -174}}, "undoped_conductivity_over_relaxation_time_1e18_per_ohm_m_s": {"900 K": 0.00063}, "undoped_conductivity_over_relaxation_time_by_axis_1e18_per_ohm_m_s": {"a": {"900 K": 0.00063}, "c": {"900 K": 0.00063}}, "undoped_carriers_of_each_sign_per_cm3": {"900 K": 6500000000000000.0}, "fermi_level_above_the_conduction_band_bottom_eV": {"300 K": [-0.08, -0.02, 0.05, 0.2], "600 K": [-0.24, -0.12, 0.0, 0.18], "900 K": [-0.44, -0.26, -0.07, 0.15]}, "conductivity_mass_in_electron_masses": {"300 K": [0.41, 0.42, 0.45, 0.49], "600 K": [0.46, 0.47, 0.47, 0.5], "900 K": [0.5, 0.5, 0.5, 0.54]}, "seebeck_mass_in_electron_masses": {"300 K": [1.5, 1.5, 1.8, 2.3], "600 K": [2.0, 2.0, 2.0, 2.2], "900 K": [2.1, 2.1, 2.1, 2.2]}, "highest_power_factor_over_relaxation_time_1e10_W_per_m_K2_s": {"300 K": 28, "600 K": 80, "900 K": 130}, "doping_at_that_power_factor_per_cm3": {"300 K": 5e+20, "600 K": 8e+20, "900 K": 1e+21}, "seebeck_coefficient_at_that_power_factor_microvolt_per_K": {"300 K": -95, "600 K": -131, "900 K": -157}, "with_a_coefficient_of_at_least_100_microvolt_per_K": {"highest_power_factor_over_relaxation_time_1e10_W_per_m_K2_s": {"300 K": 28}, "doping_at_that_power_factor_per_cm3": {"300 K": 4e+20}, "seebeck_coefficient_at_that_power_factor_microvolt_per_K": {"300 K": -102}}, "gap_of_these_bands_eV": 1.57}, "structure": {"cell": {"a": 6.015, "c": 11.953}, "sites": [["Cu", "4a", 0, 0, 0], ["Al", "4b", 0, 0, 0.5], ["Te", "8d", 0.2408, 0.25, 0.125]], "relaxed_in": "r²SCAN+rVV10", "starting_structure": "a calculated one from the Materials Project"}, "ground_state": {"method": "r²SCAN+rVV10", "program": "dft", "energy_above_hull_meV_per_atom": 0, "magnetic_order": "none"}, "notes_on_the_results": {"notes": ["The bands have a gap of 1.57 eV, against a gap of 1.72 eV without spin–orbit coupling.", "Within 0.3 eV of their bottom, the conduction bands have minima at Γ (one valley), at a point near k = (0.1, 0, 0.99) (4 valleys, with one spin, 0.01 eV higher), at a point near k = (0.13, 0, 0.99) (4 valleys, with one spin, 0.02 eV higher), at Γ (one valley, 0.05 eV higher) and further off at other points. Here k is in the reciprocal axes of the conventional cell. Valleys with a barrier of under 15 meV between them count as one. Where the coupling parts the spins, a valley that is named for a point may lie beside it.", "The undoped values hang on the gap, and the coefficient above all on the assumption that electrons and holes have the same relaxation time. At 900 K the two sets disagree even in its sign, so the bands alone don't settle it. At 900 K they hold only for a perfect crystal, since a real one's defects can outnumber so few carriers. At 900 K the coefficient can be tens of μV/K off, since the sums count no state over 18 kT from the Fermi level. At 300 and 600 K the gap is too wide for the sums to give them.", "The highest power factor is sought among the dopings of 10¹⁷ to 10²¹ per cm³ that give the coefficient the carriers' own sign, and leave the Fermi level within 0.5 eV of the gap. At 900 K it is still rising at one of those limits. At 300 K its coefficient is under 100 μV/K in size, so the carriers' own conduction of heat would leave a poor thermoelectric."]}, "run_times": {"this_property": ["r²SCAN single point, 2 runs (8 atoms): 5 s (75 k-points) and 18 s (200 k-points) on 4 vCPUs.", "r²SCAN single point with band energies, 2 runs (8 atoms, 75 k-points): 21 s (bands at 27 k-points) and 30 s (bands at 49 k-points) on 4 vCPUs (Intel Xeon).", "r²SCAN+SOC single point with band energies, 4 runs (8 atoms, 75 k-points): from 19 s (bands at 19 k-points) to 85 s (bands at 188 k-points) on 16 vCPUs, summing to 3.3 min.", "BoltzTraP2, band interpolation and Boltzmann transport (8 atoms, 20 bands, 315 irreducible k-points): 14 s on 4 vCPUs (AMD EPYC).", "BoltzTraP2, band interpolation and search for valleys (8 atoms, 20 bands, 315 irreducible k-points): 12 s on 4 vCPUs (AMD EPYC).", "Together these used 60 vCPU-minutes."]}}